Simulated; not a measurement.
{"formula": "Rh2CrSi", "space_group": "I4/mmm", "property": "electric field gradients and quadrupole couplings", "method": {"name": "r²SCAN", "program": "dft", "known_error": "In our tests on 74 crystals, none a known magnet or with a U, 83 quadrupole couplings lay typically 10% from the measured ones, but small ones can be far off, and in four salts with nearly degenerate d orbitals Fe's Mössbauer splittings were mostly 1.6 to 3 times too large."}, "notes": ["The gradients are for atoms at rest. Vzz is the tensor's principal value of largest size. A coupling is the size of eQVzz/h, for the isotope's tabulated quadrupole moment Q (Stone, IAEA, INDC(NDS)-0833, 2021).", "The gradients are those of the magnetic state, whose order, uneven filling of the orbitals or slight distortion can give a site a gradient or an asymmetry that the structure's symmetry forbids. Where it makes a site's atoms differ, the largest is given. An NQR line leaves out the hyperfine field of that order, which would split it.", "The remaining notes are on the crystal's structure and ground state.", "r²SCAN can give a metal moments that are too large, or that the real one lacks, and can choose the wrong order."], "caution": "Some of these results are doubtful; see the notes after them.", "values": {"sites": {"Rh": {"Vzz_1e21_V_per_m2": 2.32, "asymmetry": 0.0}, "Cr": {"Vzz_1e21_V_per_m2": -0.25, "asymmetry": 0.0, "Vzz_axis": "along c", "isotope": "53Cr", "quadrupole_coupling_size_MHz": 0.896, "highest_NQR_line_MHz": 0.448}, "Si": {"Vzz_1e21_V_per_m2": -0.22, "asymmetry": 0.0}}}, "structure": {"cell": {"a": 3.898, "c": 6.868}, "sites": [["Rh", "4d", 0, 0.5, 0.25], ["Cr", "2a", 0, 0, 0], ["Si", "2b", 0, 0, 0.5]], "relaxed_in": "r²SCAN", "starting_structure": "a calculated one from the Alexandria database"}, "ground_state": {"method": "r²SCAN", "program": "dft", "energy_above_hull_meV_per_atom": 0, "magnetic_order": "antiferromagnetic"}, "notes_on_the_results": {"notes": ["By Löwdin's projections, Cr's d orbitals hold 4.96 electrons, and dxy + dx²−y² − (dxz + dyz)/2 − dz² is +0.04, with z along the axis of Vzz. These counts move charge from anions to cations, so they compare only between sites with like neighbours, and to about 0.03 electron. A positive imbalance makes Vzz more positive, but uneven p orbitals, which aren't counted, often outweigh it.", "At Rh and Si, a coarser mesh of k-points may change the gradient by up to a quarter, or by 0.04 × 10²¹ V/m² where it is small."]}, "run_times": {"this_property": ["r²SCAN single point with electric field gradients, 2 runs (8 atoms, spin-polarised): 25 s (1,728 k-points) and 39 s (3,600 k-points) on 16 vCPUs (Intel Xeon).", "r²SCAN single point (8 atoms, 810 k-points, spin-polarised): 34 s on 4 vCPUs (Intel Xeon).", "Together these used 19 vCPU-minutes."]}}